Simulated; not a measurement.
{"formula": "RbRhF6", "space_group": "R-3", "property": "magnetocrystalline anisotropy and orbital moments", "method": {"name": "r²SCAN with spin–orbit coupling, in the projected form, by second variation, and then self-consistently", "program": "dft", "known_error": "Our tests hardly cover such a crystal, and so don't give its error. r²SCAN has no unique form for spins that can tilt. On 60 random magnets with small cells, in the DFT code but with older PAW data and coarser k-meshes, the spin–orbit part in its multicollinear form, which we trust less, differed from the projected form's by a median of 21%, and had the other sign for 6."}, "notes": ["These values belong to the calculated collinear order, which may well not be the real one, and another order would have others.", "With 4d and 5d ions we have set three insulators against measurements, whose sizes are uncertain by a factor of two or three. For SrRu₂O₆ and NaOsO₃ r²SCAN gave the measured easy axis, but a smaller size, by up to about five times, or fifteen with canting left out. For (NH₄)₂ReF₆, with rubidium standing in for its ammonium, it gave about twice the size that a powder's susceptibility suggests, and the other sign.", "The anisotropy is for 0 K, and includes the dipolar energy. We haven't tested the orbital moments against measurements.", "The remaining notes are on the crystal's structure and ground state.", "r²SCAN can choose the wrong magnetic order, or give one to a crystal that really has none."], "caution": "The crystal's structure or ground state is in some doubt; see the notes after the results.", "values": {"anisotropy_constant_MJ_per_m3": 0.98, "anisotropy_energy_meV_per_magnetic_atom": 0.76, "easy_axis": "[1 −0.16 0.58]", "hard_axis": "[−0.50 0.05 1]", "direction_is_clear_of_the_known_error": null, "orbital_moments_μB": {"spins along [1 −0.16 0.58]": {"Rh": 0.138, "F": 0.016}, "spins along [0.60 1 0.01]": {"Rh": 0.14, "F": 0.013}}}, "structure": {"cell": {"a": 7.571, "c": 7.517}, "sites": [["Rb", "3a", 0, 0, 0], ["Rh", "3b", 0, 0, 0.5], ["F", "18f", 0.0567, 0.223, 0.6446]], "relaxed_in": "r²SCAN", "starting_structure": "a guess, made by putting other elements into another crystal's structure, and relaxing or resizing it with learned potentials"}, "ground_state": {"method": "r²SCAN", "program": "dft", "energy_above_hull_meV_per_atom": 0, "magnetic_order": "antiferromagnetic"}, "notes_on_the_results": {"notes": ["In the calculated order, spins are opposed in 2/3 of the Rh–Rh pairs at 5.04 Å and in 2/3 at 6.65 Å. The real crystal's pattern can be another.", "These values may be far off, even in sign, since it is an insulator whose Rh has 3 of one spin's d orbitals, and 1 of the other's, over 80% full. If its 4d or 5d ion has four d electrons, as its orbitals' occupations suggest, spin–orbit coupling may really cancel the moment.", "Spin–orbit coupling is added to the collinear state by second variation, and then self-consistently. In r²SCAN the spin moments within atomic spheres are Rh ±1.01; F ±0.12 and ±0.08 μB. Without spin–orbit coupling, and on a rough k-mesh, the gap is about 0.4 eV. With the coupling, the narrowest in the self-consistent runs is 0.36 eV.", "The easiest direction comes out as [1 −0.16 0.58]. Spins along [0.60 1 0.01] cost 0.76 meV per magnetic atom more, and along [−0.50 0.05 1], the hardest, 11.68. The barrier between the first two is K = 0.98 MJ/m³. The order has less symmetry than the crystal, and this is for the domain whose spins are reversed by the shortest step along [211] and kept by that along [1 −1 −1].", "In meV per magnetic atom, the energy along [0.60 1 0.01] less that along [1 −0.16 0.58] is made of +0.68 from spin–orbit coupling in second variation, +0.08 from making it self-consistent and +0.00 from the dipolar fields between the atoms (without a sample's shape). Half the change in each element's spin–orbit energy is Rb +0.00, Rh +0.73, F −0.07. That splits what two elements cause together equally between them, and would add up to the first part if second order were exact.", "Orbital moments are means over a site's atoms, projected on orthogonalised (Löwdin) atomic orbitals, in second variation, and positive where parallel to the atom's spin.", "The dipolar part is summed over the spin density of the run without spin–orbit coupling. It leaves out each atom's field on itself, taking an atom to be all the points that lie nearest to it.", "In its projected form, r²SCAN sees the spin density only along the direction that is being tested, so a tilt of the spins away from that direction has no exchange field.", "The finest k-mesh has 512 points, with a smearing of 0.05 eV. The directions are compared by their free energies at that smearing. The PAW data and the cutoff, of 627 eV, are the defaults of the DFT code.", "The remaining notes are on the crystal's structure and ground state.", "In its magnetic order, a distortion strains the crystal by up to 1.1% and shifts atoms by up to 0.03 Å, which is averaged out in the structure that is given.", "Without a U, the gap in r²SCAN of a compound with moments on an open d shell can be several times too narrow.", "The ground state leaves out spin–orbit coupling, which is strong on Rh, and can change or remove the moments, and with them the order and any gap."]}, "run_times": {"this_property": ["r²SCAN single point (16 atoms, 64 k-points, spin-polarised): 15 s on 16 vCPUs (Intel Xeon).", "NumPy and SciPy, dipolar sum over the spin density: 4 s on 16 vCPUs (Intel Xeon).", "r²SCAN single point with force-theorem magnetic anisotropy, continued from the converged state, 2 runs (16 atoms, 64 k-points, spin-polarised): 37 s and 2.3 min (512-point k-mesh for the non-self-consistent bands) on 16 vCPUs (Intel Xeon).", "r²SCAN+SOC single point, 6 runs (16 atoms, 512 k-points, non-collinear): 5.8 to 6.8 min each on 16 vCPUs (Intel Xeon), summing to 37 min.", "Together these used 11 vCPU-hours."]}}